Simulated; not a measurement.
{"formula": "LaIrC", "space_group": "P4_2/mmc", "property": "Bader charges", "method": {"name": "r²SCAN, with Bader's analysis of the density", "program": "our DFT code", "known_error": "In our tests on over 100 crystals, our DFT code's and VASP's mean charges of an element differed by 0.01 e in the median, and by about 0.3 e at most, in perchlorates, where our DFT code's match a calculation with all the electrons."}, "notes": ["A Bader charge is not an oxidation state: in a salt it's usually smaller, and in an alloy it also counts how the atoms share the space.", "Our own script averages the atoms' charges, and gives any maximum of the density on a bond between two like atoms of a non-metal or metalloid to those atoms.", "Electrons between the atoms, as in an electride, count as an atom's unless the density has a maximum there.", "The values leave out spin–orbit coupling."], "values": {"mean_charges_e": {"La": 1.75, "Ir": -0.47, "C": -1.28}, "mean_basin_volumes_Å3": {"La": 20.3, "Ir": 24.8, "C": 12.2}}, "structure": {"cell": {"a": 3.855, "c": 7.719}, "sites": [["La", "2e", 0, 0, 0.25], ["Ir", "2b", 0.5, 0.5, 0], ["C", "2c", 0, 0.5, 0]], "relaxed_in": "r²SCAN", "starting_structure": "a calculated one, made by putting other elements into a structure from the Materials Project or the Crystallography Open Database and relaxing it with the learned potential PET-OMat"}, "ground_state": {"method": "r²SCAN", "program": "our DFT code", "energy_above_hull_meV_per_atom": 0, "magnetic_order": "none"}, "run_times": {"this_property": ["Our DFT code, r²SCAN single point with Bader charges (6 atoms, 810 k-points): 13 s on 4 vCPUs (AMD EPYC)."]}}